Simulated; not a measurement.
{"formula": "ScHS", "space_group": "P-6m2", "property": "band gap", "method": {"name": "HSE06, without phonons or spin–orbit coupling, but for the values that name the coupling", "program": "dft", "known_error": "In our tests on 150 semiconductors to which it gave 1 to 4 eV, HSE06 missed the measured gap by 0.3 eV on average, and was up to about 1 eV too narrow in ionic ones."}, "values": {"band_gap_eV": 1.71, "gap_type": "direct", "valence_top_at": "A", "conduction_bottom_at": "A", "least_direct_gap_eV": 1.71, "band_gap_with_spin_orbit_eV": 1.7}, "structure": {"cell": {"a": 3.5, "c": 3.523}, "sites": [["Sc", "1a", 0, 0, 0], ["H", "1c", "1/3", "2/3", 0], ["S", "1f", "2/3", "1/3", 0.5]], "relaxed_in": "r²SCAN", "starting_structure": "a calculated one, made by putting other elements into a structure from the Materials Project or the Crystallography Open Database and relaxing it with the learned potential PET-OMat"}, "ground_state": {"method": "r²SCAN", "program": "dft", "energy_above_hull_meV_per_atom": 0, "band_gap_eV": 1.23, "magnetic_order": "none"}, "notes_on_the_results": {"notes": ["The gap with spin–orbit coupling is HSE06's, less the 0.01 eV that the coupling takes from the gap in r²SCAN on this structure."]}, "run_times": {"this_property": ["HSE06 single point with band energies (3 atoms, 8×8×8 k-mesh, bands at 2 k-points): 11 s on 16 vCPUs (Intel Xeon).", "r²SCAN+SOC single point with band energies (3 atoms, 7×7×7 k-mesh, with a search for the band edges over many further k-points): 4 s on 4 vCPUs (AMD EPYC).", "Together these used 3.2 vCPU-minutes.", "Of these, the runs added for a study of the band edges with spin–orbit coupling (methods run: r²SCAN+SOC) used 16 vCPU-seconds.", "A calculation may also rest on runs that weren't added for it."]}}